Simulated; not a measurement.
{"formula": "Y5Ru2", "space_group": "C2/c", "property": "dilute substitutional solute", "of": {"solute": "Zn"}, "method": {"name": "r²SCAN supercell, relaxed in a fixed cell and corrected for its strain", "program": "dft", "known_error": "In pure non-magnetic metals, plain r²SCAN missed 22 measured heats of solution by 0.13 eV on average and up to 0.5, 32 changes of volume by 0.6 Å³ and up to 3.8, with transition metals' the worst, and 18 bindings with a vacancy by 0.07 eV and up to 0.2, and all three heats at saturation were 0.3 to 0.7 eV too high; no compound was checked."}, "notes": ["One atom of Zn took the place of one of Ru or Y in a supercell of 56 atoms that repeats every 9.7 Å, and the atoms were relaxed in the fixed cell. Each of four unlike sites was calculated.", "An element's sites are numbered in the order in which the structure lists them."], "structure": {"cell": {"a": 15.847, "b": 6.387, "c": 7.271, "beta": 97.19}, "sites": [["Y", "4e", 0, 0.0766, 0.25], ["Y", "8f", 0.0935, 0.3905, 0.9114], ["Y", "8f", 0.2156, 0.0759, 0.3154], ["Ru", "8f", 0.1113, 0.2164, 0.5767]], "relaxed_in": "r²SCAN", "starting_structure": "a calculated one from the Materials Project"}, "values": {"replaces": "Ru", "heat_of_solution_from_its_element_eV": -0.32, "chemical_potential_of_the_replaced_atom_for_that_heat_from_its_element_eV": -0.91, "heat_of_solution_at_saturation_eV": 0.36, "change_of_volume_Å3_per_solute_atom": 6.3}, "ground_state": {"method": "r²SCAN", "program": "dft", "energy_above_hull_meV_per_atom": 0, "magnetic_order": "none"}, "notes_on_the_results": {"notes": ["Its heat of solution on Ru is −0.32 eV, counted from hcp Zn (space group P6_3/mmc), so dissolving it gives off heat. That is for the growth of the host that favours the solute most, with a chemical potential, counted from the element at 0 K, of −0.91 eV for Ru, in equilibrium with solid Y₃Ru from the Materials Project. The heat would be 0.34 eV on Y1, 0.49 eV on Y3 and 0.51 eV on Y2, in the growth that favours each. So those differences needn't be site preferences. The Zn prefers the site of Ru to that of Y1 by 0.84 eV where the host is grown poorest in Ru, and the site of Ru to that of Y1 by 0.22 eV where it is poorest in Y. At saturation the heat on Ru is 0.36 eV, with chemical potentials, counted from the elements at 0 K, of −0.68 eV for Zn and −0.91 eV for Ru, in equilibrium with solid Y₃Ru from the Materials Project and solid YZn from the Materials Project. The higher the heat at saturation, the less dissolves.", "With the Zn on Ru, relaxing moves the nearest atoms: 7 Y by 0.09 Å outwards on average. The Zn ends 0.10 Å off the site, and as nearest neighbours has 8 Y at 2.89 to 3.42 Å. By the cell's stress and the host's bulk modulus, each atom of Zn would swell the crystal by 6.3 Å³, or 24% of a mean atom's volume. This state has no moments, and no run started with one on the solute.", "On Y1 the Zn would change the volume by −18.9 Å³, and has 4 Ru at 2.75 Å and 4 Y at 3.26 Å. On Y3 it would change the volume by −13.3 Å³, and has 3 Ru at 2.71 to 3.28 Å and 1 Y at 3.19 Å. On Y2 it would change the volume by −11.0 Å³, and has 2 Ru at 2.57 Å.", "No site between the atoms was calculated. Each cell was relaxed again after the Zn had been pushed 0.3 Å off its place, so that no symmetry could hold it. That gained no more than 0.02 eV. A lower form may still have been missed. Zero-point motion and the entropy of vibrations are left out."]}, "run_times": {"this_property": ["Choice of a supercell: 3 s on 16 vCPUs (AMD EPYC).", "r²SCAN single point, 11 runs: from 60 s (14 atoms, 432 k-points) to 9.8 min (56 atoms, 16 k-points, spin-polarised) on 16 vCPUs, summing to 46 min.", "r²SCAN relaxation in a fixed cell, 12 runs (56 atoms, 16 k-points): from 53 s (4 steps) to 2.3 min (6 steps) on 16 vCPUs, summing to 21 min.", "Together these used 18 vCPU-hours.", "Its runs, timed or not, include those on the perfect crystal, but not any shared ones behind its elements' energies and its competing phases."]}}